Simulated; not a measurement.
{"subject": "Segregation of La to the coincidence interface of Cu(111) with N-terminated TiN(111)", "series": ["Guests at the coincidence interface of Cu(111) with N-terminated TiN(111), in which the guest changes", "La at the interfaces of Cu (fcc), in which the other material or the faces that meet changes"], "method": "Plane-wave PAW r²SCAN, at a cutoff of 510 eV, with no spin–orbit coupling, zero-point energy or entropy. The periodic cell has 147 sites and one guest for every 0.66 nm² of the interface, 8.8 Å from its images. Its size is fixed, and its second interface, whose atoms are held, is 14.0 Å away across the Cu. The learned potential PET-MAD proposed forms at the interface from 19 starts. r²SCAN relaxed 3 of those forms, mostly the likeliest to be lowest. The perfect crystal, in a cell of 108 sites, was searched likewise. The starts had the guest both on sites and in holes, and an atom that it replaces goes to the perfect crystal. A guest beside a vacancy wasn't tried, and a large one may lie lower there. Nor was it tried on the sites of the TiN or inside that, where it may lie lower. Relaxations ran to 0.015 eV/Å, looser than the program's default, on 6 k-points with a Gaussian smearing of 0.25 eV. Each energy is a single point on 36 k-points, at a smearing of 0.15 eV, with a search for lower electronic states, extrapolated to no smearing. In those the program solves a few k-points and interpolates to the rest, which isn't its default, and the search's trials take a coarser mesh. The other cells' meshes are about as dense. The other methods are such single points on r²SCAN's lowest structures, scaled to their own volume of Cu: PBEsol (480 eV, lengths × 0.9964) and RPBE (480 eV, lengths × 1.0269). Neighbours are an element's atoms up to 1.25 times as far as its nearest. A segregation energy is a form's energy less that of the guest's lowest form in the perfect crystal, so a negative one means that the interface binds it. Whether the guest would dissolve or precipitate isn't tested.", "known_errors": "In our tests on 6 cases at interfaces, twice the area moved the lowest segregation energy by 0.04 eV on average (8% of the mean size, and at most 0.11 eV), and the change in the work of separation by 0.07 eV on average (8% of the mean size, and at most 0.18 eV). Harder searches on other potentials found a form over 0.05 eV lower, in the bulk or at the interface, in none of 20 random cases, and on the faces in 4 of 20. None of those tests had a compound wire or SiO2. ", "lab_check": "Too few measurements could be compared to pass or fail our segregation energies at interfaces. Against the only one, a loosely measured enthalpy at Al's interface with Al₂O₃, r²SCAN bound the guest too weakly, by 57% of the measured size.", "clean_interface": {"method": "r²SCAN", "surface_cells_of_wire_and_partner": [4, 3], "angle_between_their_shortest_lattice_vectors_deg": 30.0, "wire_strain_percent": 0, "partner_principal_strains_percent": [-2.4, -2.4], "wire_thickness_A": 14.0, "partner_thickness_A": 8.9, "wire_atoms_in_a_full_layer": 12, "wire_atoms_added_at_the_interface": 0, "wires_outer_layers": [{"atoms": 12, "spacing_from_the_partners_first_layer_A": 1.69}], "pairs_across_the_interface": {"Cu-N": {"shortest_A": 1.9, "within_2.44_A": {"pairs_per_nm2": 31.6, "mean_A": 2.13}}, "Cu-Ti": {"shortest_A": 2.81, "within_3.5_A": {"pairs_per_nm2": 27.1, "mean_A": 3.06}}}, "work_of_separation_J_m2": 2.07, "work_of_parting_one_layer_within_the_wire_J_m2": 3.47, "found_by": "learned potentials' searches over translations and the number of the wire's atoms, with the lowest forms relaxed in r²SCAN. The orientation and termination were chosen, and the interface was kept sharp."}, "doubts": ["Some of these results are doubtful; see the notes after them."], "in_the_perfect_crystal": [{"form": "in place of Cu", "r²SCAN": {"site_without_the_guest": {"neighbours": "12 Cu at a mean 2.53 Å", "Voronoi_volume_A3": 11.4}, "guest_to_neighbours_A": {"Cu": [2.72, 2.72, 2.72, 2.72, 2.72, 2.72, 2.72, 2.72, 2.72, 2.72, 2.72, 2.72]}, "guest_Voronoi_volume_A3": 14.3, "largest_move_of_the_host_A": 0.2, "guest_Bader_charge_e": 1.11}}], "at_the_interface": [{"form": "in place of Cu, 0.8 Å from the plane", "such_places_per_nm2": 13.55, "r²SCAN": {"site_without_the_guest": {"neighbours": "2 N at a mean 2.17 Å, 9 Cu at a mean 2.53 Å and 3 Ti at a mean 3.28 Å", "Voronoi_volume_A3": 10.9}, "guest_off_that_site_A": 0.65, "guest_to_neighbours_A": {"N": [2.34, 2.35, 2.46], "Cu": [2.64, 2.68, 2.7, 2.72, 2.77, 2.77, 2.8, 2.82, 2.9], "Ti": [3.18, 3.25, 3.26]}, "guest_Voronoi_volume_A3": 13.1, "largest_move_of_the_host_A": 0.75, "guest_Bader_charge_e": 1.44, "segregation_energy_eV": -1.94}}, {"form": "in place of Cu, 2.9 Å from the plane (the roomiest site)", "such_places_per_nm2": 4.52, "r²SCAN": {"site_without_the_guest": {"neighbours": "12 Cu at a mean 2.53 Å", "Voronoi_volume_A3": 11.5}, "guest_to_neighbours_A": {"Cu": [2.68, 2.68, 2.68, 2.69, 2.69, 2.69, 2.7, 2.7, 2.71, 2.8, 2.8, 2.81]}, "guest_Voronoi_volume_A3": 14.2, "largest_move_of_the_host_A": 0.27, "guest_Bader_charge_e": 1.11, "segregation_energy_eV": 0.34}}], "lowest_form": {"segregation_energy_eV": {"r²SCAN": -1.94, "PBEsol": -2.0, "RPBE": -2.22}, "agreement": "The methods agree on the sign. In r²SCAN, PBEsol and RPBE the interface binds the guest. They span 0.28 eV, or 13% of the largest."}, "cohesion": {"method": "The cell is parted between its two materials by 13 Å of vacuum, with a dipole correction, and relaxed. The change in the work of separation is the guest's energy on the faces less that in its lowest form at the interface (Rice and Wang's measure), so a positive one strengthens it and a negative one embrittles it. This is ideal brittle parting, with no plasticity, and it matters only as far as the guest gathers there. r²SCAN relaxed 4 of the potential's forms on the faces. The two materials stay joined at the cell's second interface.", "lab_check": "This sort missed its lab check, of the sign of a guest's effect on adhesion. With the guest in the lowest form that counted on either face, r²SCAN (in some cases r²SCAN+rVV10) had the right sign in 12 of 13 cases where it lowers a measured adhesion, and in 6 of 11 where it raises one (3 of 11 before we found values on oxides' faces unsound, and stopped counting them). With the guest kept on the wire's face those were 9 of 13 and 9 of 11. Most of the measurements are loose, and a bare face can be far more reactive than a real one.", "with_the_guest_on_the_face_of_the_wire": {"form": "in place of Cu, 1.2 Å beyond the outermost plane of the face of Cu", "r²SCAN": {"site_without_the_guest": {"neighbours": "9 Cu at a mean 2.52 Å"}, "guest_off_that_site_A": 1.22, "guest_to_neighbours_A": {"Cu": [2.87, 2.87, 2.87, 2.87, 2.87, 2.87, 3.51, 3.51, 3.52]}, "largest_move_of_the_host_A": 0.07, "guest_Bader_charge_e": 1.42, "change_in_work_function_eV": -1.65, "segregation_energy_eV": -3.28}, "change_in_work_of_separation_eV_per_guest": {"r²SCAN": -1.33, "PBEsol": -1.06, "RPBE": -0.21}, "at_this_coverage": {"r²SCAN": {"J_m2": -0.32, "percent_of_the_clean_work": -15.5}}, "agreement": "The methods agree on the sign. In r²SCAN, PBEsol and RPBE it lowers the work of this parting, which isn't the easiest. They span 1.12 eV, or 84% of the largest."}, "with_the_guest_on_the_face_of_the_other_material": {"form": "added, 1.6 Å beyond the outermost plane of the face of TiN", "r²SCAN": {"guest_to_neighbours_A": {"N": [2.24, 2.24, 2.25]}, "largest_move_of_the_host_A": 0.21, "guest_Bader_charge_e": 1.89, "change_in_work_function_eV": -4.84, "segregation_energy_eV": -7.45}, "change_in_work_of_separation_eV_per_guest": {"r²SCAN": -5.5, "PBEsol": -5.48, "RPBE": -3.86}, "at_this_coverage": {"r²SCAN": {"J_m2": -1.33, "percent_of_the_clean_work": -64.1}}, "agreement": "The methods agree on the sign. In r²SCAN, PBEsol and RPBE it lowers the work of separation of the interface. They span 1.64 eV, or 30% of the largest."}}, "structure": {"about": "The lowest form at the interface, relaxed in r²SCAN, in Å, from the guest outwards. The interface is normal to z.", "cell": [[7.585, 4.379, 0.0], [-7.585, 4.379, 0.0], [0.0, 0.0, 22.909]], "atoms": "La 0.00 0.00 0.00; N 0.71 -1.47 1.68; N 0.71 1.49 1.67; N -1.82 0.01 1.64; Cu -2.64 0.03 -0.22; Cu 1.35 -2.31 -0.16; Cu 1.44 2.28 -0.14; Cu -1.32 2.36 -0.25; Cu -1.31 -2.43 -0.26; Cu -1.14 0.81 -2.39; Cu 2.79 0.03 -0.25; Cu 0.20 -1.55 -2.35; Cu 1.56 0.79 -2.32; Ti 1.55 0.01 2.78; Ti -1.01 -1.47 2.72; Ti -1.01 1.49 2.72; Cu -2.30 -1.42 -2.23; N 3.18 0.01 1.65; Cu 0.20 2.88 -2.21; Cu 2.68 -1.43 -2.23; N -1.84 -2.89 1.62; N -1.83 2.91 1.62; N -0.17 0.02 4.00; Ti 1.53 -2.90 2.69; Ti 1.52 2.93 2.70; Cu -3.71 -2.15 -0.14; Cu -3.62 0.77 -2.24; Cu -3.79 2.17 -0.19; Ti -3.51 0.02 2.66; Cu -2.40 2.97 -2.24; Cu -1.03 -3.71 -2.25; Cu -0.97 -0.71 -4.32; Cu 0.30 1.48 -4.31; Cu 1.55 -0.71 -4.31; Cu 4.08 0.78 -2.17; N 2.37 -1.46 4.00; N 2.36 1.49 4.00; N -4.37 1.47 1.61; N -4.38 -1.45 1.62; N -0.17 -2.91 3.99; N -0.17 2.94 3.99; Cu -4.99 0.01 0.18; N -2.71 -1.44 3.98; N -2.71 1.48 3.98; Ti 4.05 -1.45 2.63; Ti 4.05 1.48 2.64; Cu 5.11 -0.03 0.23; Cu -2.29 1.51 -4.36; Cu 0.31 -2.96 -4.32; Cu 2.87 1.51 -4.28; Ti 0.65 -1.44 5.23; Ti 0.66 1.47 5.23; Cu -4.83 -1.41 -2.15; Ti -1.86 0.02 5.22; Cu -3.50 -0.70 -4.27; Cu -2.21 -2.91 -4.27; Cu -0.97 3.64 -4.28; Cu 4.07 -0.69 -4.28; Ti 3.19 0.02 5.21; Ti -1.87 -2.91 5.20; Ti -1.87 2.94 5.20; N 4.88 0.01 3.97; Cu 0.37 0.02 -6.35; Cu -6.09 0.71 -2.16; N -5.22 0.02 3.99; Cu -4.78 1.49 -4.28; N 1.49 0.02 6.44; N -1.04 -1.44 6.44; N -1.04 1.48 6.44; Cu -2.16 0.02 -6.34; Cu -0.88 -2.18 -6.33; Cu -0.89 2.20 -6.33; Cu 1.64 -2.17 -6.33; Cu 1.65 2.21 -6.31; Cu 2.90 0.03 -6.33; Ti -4.39 -1.45 5.21; Ti -4.39 1.48 5.21; N -6.89 0.02 1.67; Ti 6.59 0.02 2.63; N 1.49 -2.90 6.43; N 1.49 2.94 6.43; N -3.57 0.02 6.43; Cu -6.02 -0.72 -4.24; Cu -7.45 -0.04 -0.20; Cu -3.40 -2.17 -6.32; Cu -3.44 2.23 -6.35; N 4.02 -1.44 6.43; N 4.02 1.48 6.43; Ti -0.21 0.02 7.75; Cu -4.68 0.02 -6.32; Ti 2.31 -1.45 7.75; Ti 2.31 1.49 7.75; Ti -0.22 -2.89 7.75; Ti -0.22 2.93 7.75; Cu 5.44 0.02 -6.32; Ti -2.75 -1.44 7.75; Ti -2.75 1.49 7.75; Cu -0.80 0.75 -8.38; Cu 0.46 -1.44 -8.36; Cu 1.72 0.76 -8.37; Ti -6.93 0.02 5.21; Cu -2.07 -1.45 -8.37; Cu 0.46 2.93 -8.37; N -1.90 0.02 8.69; N 0.63 1.48 8.82; N 0.63 -1.44 8.83; Cu 2.98 -1.44 -8.38; Cu -3.34 0.75 -8.38; Cu -2.07 2.94 -8.36; Ti 4.85 0.02 7.75; Cu -0.81 -3.63 -8.37; N 6.55 0.02 6.43; N 3.16 0.02 8.69; Ti -5.27 0.02 7.75; Cu 4.26 0.75 -8.36; N -1.90 -2.90 8.82; N -1.90 2.94 8.83; Cu -7.20 -0.01 -6.34; Cu -4.59 -1.44 -8.35; N -4.43 1.48 8.82; N -4.43 -1.44 8.83; Cu -5.86 0.75 -8.36; Cu -0.71 -0.72 -10.39; Cu 0.60 0.02 10.44; Cu 0.54 1.48 -10.45; Cu 1.79 -0.71 -10.41; Cu -0.63 -2.19 10.44; Cu -0.62 2.23 10.44; Cu -1.98 1.49 -10.40; Cu -1.90 0.02 10.59; Cu 0.55 -2.89 -10.40; Cu 1.91 -2.15 10.44; Cu 1.90 2.19 10.44; Cu -3.26 -0.71 -10.40; Cu 3.08 1.49 -10.40; Cu -1.98 -2.90 -10.44; Cu 3.16 0.02 10.59; Cu -0.73 3.67 -10.41; Cu -3.15 -2.15 10.44; Cu -3.15 2.19 10.44; N -6.96 0.02 8.69; Cu 4.34 -0.72 -10.39; Cu -4.45 0.02 10.44; Cu -4.51 1.48 -10.44; Cu 5.66 0.02 10.44; Cu -5.77 -0.72 -10.39; Cu -6.96 0.02 10.59"}, "notes_on_the_results": {"doubts": ["A form that counts at the interface moves three or more of the host's atoms by over 0.6 Å in this narrow cell, so its energy may depend on the coverage. ", "In its lowest form at the interface the two sides have sheared by 0.5 Å, which one atom couldn't do to a wide interface, so its energy depends on the cell's coverage."]}, "run_times": ["relaxations with the learned potential PET-MAD, which propose the guest's sites, 3 runs (108 to 147 atoms): 187 to 659 s each on 16 vCPUs (AMD EPYC, Intel Xeon).", "r²SCAN relaxation, 10 runs (108 to 147 atoms): 95 to 2,756 s each on 8 vCPUs (AMD EPYC, Intel Xeon).", "r²SCAN single point, with a search for lower electronic states, in the DFT code (108 atoms): 36 s on one H200.", "r²SCAN single point, with a search for lower electronic states, in the DFT code, 6 runs (108 to 148 atoms): 725 to 1,833 s each on 16 vCPUs (AMD EPYC, AMD EPYC 9755, Intel Xeon).", "PBEsol stresses of the perfect crystal, for its lattice, in the DFT code (1 atoms): 4 s on 16 vCPUs (AMD EPYC).", "PBEsol single point, with a search for lower electronic states, in the DFT code, 2 runs (108 to 147 atoms): 466 to 573 s each on 16 vCPUs (Intel Xeon).", "PBEsol single point, with a search for lower electronic states, in the DFT code, 2 runs (108 to 147 atoms): 22 to 31 s each on one H200.", "RPBE stresses of the perfect crystal, for its lattice, in the DFT code (1 atoms): 5 s on 16 vCPUs (AMD EPYC).", "RPBE single point, with a search for lower electronic states, in the DFT code, 2 runs (108 to 147 atoms): 540 to 688 s each on 16 vCPUs (AMD EPYC, Intel Xeon).", "RPBE single point, with a search for lower electronic states, in the DFT code, 4 runs (108 to 148 atoms): 30 to 40 s each on one H100.", "r²SCAN single point, with a search for lower electronic states, in the DFT code, 2 runs (147 atoms): 46 to 67 s each on one H100.", "RPBE single point, with a search for lower electronic states, in the DFT code, 2 runs (147 atoms): 29 to 37 s each on one H200.", "r²SCAN relaxation (147 atoms): 27 s on one H100.", "r²SCAN relaxation, 5 runs (147 to 148 atoms): 536 to 944 s each on 16 vCPUs (AMD EPYC, AMD EPYC 9755, Intel Xeon, Intel Xeon 6975P-C).", "PBEsol single point, with a search for lower electronic states, in the DFT code, 4 runs (147 to 148 atoms): 38 to 48 s each on one H100."]}